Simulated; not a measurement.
{"formula": "Na3Sr3GaAs4", "space_group": "P6_3mc", "property": "large polarons", "method": {"name": "r²SCAN+rVV10, by Fröhlich's model and Feynman's solution of it, from the band masses, the Born charges and the vibrations at Γ, with the response to a field in r²SCAN", "program": "dft", "known_error": "In our tests on six simple semiconductors and halides, the electrons' coupling lay within 20% of the value that follows from measurements in five (listed by Devreese, arXiv:cond-mat/0004497) and was half of it in CuCl (whose measured phonon we took from memory), and holes, edges of d or f bands and compounds of Pb, Bi or Po weren't tested."}, "notes": ["Spin–orbit coupling is left out. Where an edge is made of the levels of As, other than s levels, it can change that carrier's mass severalfold, and the other values change with the mass.", "Masses are in electron masses, at the polar phonons' energy from each band edge, and α is the Fröhlich coupling. The model leaves out short-range forces, which can trap a carrier whatever its α."], "caution": "Some of these results are doubtful; see the notes after them.", "values": {"electron_frohlich_coupling": 0.716, "electron_polaron_binding_meV": 17, "electron_polaron_mass_m_e": 0.23, "hole_frohlich_coupling": 1.11, "hole_polaron_binding_meV": 26, "hole_polaron_mass_m_e": 0.5, "mean_longitudinal_polar_phonon_meV": 23}, "structure": {"cell": {"a": 9.558, "c": 7.522}, "sites": [["Na", "6c", 0.1354, 0.8646, 0], ["Sr", "6c", 0.4782, 0.5218, 0.3306], ["Ga", "2b", "1/3", "2/3", 0.7042], ["As", "2b", "1/3", "2/3", 0.0473], ["As", "6c", 0.1887, 0.8113, 0.6098]], "relaxed_in": "r²SCAN+rVV10", "starting_structure": "a measured one from the Crystallography Open Database"}, "ground_state": {"method": "r²SCAN+rVV10", "program": "dft", "energy_above_hull_meV_per_atom": 0, "magnetic_order": "none"}, "notes_on_the_results": {"notes": ["ε∞ is 7.32 and ε₀ is 14.3, and 1/ε∞ − 1/ε₀, as a mean over directions, is 0.0667. The longitudinal polar modes that screen most lie between 16 and 30 meV.", "Electrons, at Γ: the conductivity mass is 0.20, and α uses ⟨√m⟩² = 0.19. Summed over the polar modes, α is 0.72, and with a mean phonon of 23 meV the length √(ħ/2mω) is 29.2 Å. The polaron is bound by 16.7 meV, and its mass is 0.23.", "Holes, at Γ: the conductivity mass is 0.38, and α uses ⟨√m⟩² = 0.46. Summed over the polar modes, α is 1.11, and with a mean phonon of 23 meV the length √(ħ/2mω) is 18.8 Å. The polaron is bound by 26.1 meV, and its mass is 0.50. With the band's anisotropy, the coupling adds to the polaron's mass, to first order, as α = 1.53 would in a round band. By direction and band, the masses run from about 0.13 to 1.0 or more, so one mass stands for them only roughly.", "Each band within 0.12 eV of an edge is calculated out to 0.4 Å⁻¹ from it, and interpolated smoothly between the calculated directions. The conductivity mass is from the carriers' mean squared speed in those bands, by Boltzmann's weights. Their kT is set to two fifths of the phonons' energy, so that a parabolic band's current would be carried at that energy.", "For the coupling and the range of masses, a band is taken as a parabola in each direction, which understates α and the polaron's mass where it flattens further out. Where it doesn't reach the phonons' energy, the parabola is fitted where it comes nearest to that, and is rough. In the coupling, a split-off band counts by its Boltzmann factor at 300 K, or is left out if it's over 0.04 eV away and flat in some direction. A polaron's mass is the conductivity mass times the factor that Feynman's whole solution gives for the ellipsoid that best fits its band.", "With so narrow a calculated gap, ε∞ and a light band's mass can be far off, and the polarons' values with them.", "The remaining notes are on the crystal's structure and ground state.", "At its size, the gap in r²SCAN+rVV10 is typically 20 to 40% too narrow, by our tests, and can be under half the real one."]}, "run_times": {"this_property": ["r²SCAN+rVV10 finite-difference Γ-point phonons with their ground state (22 atoms, 80 k-points): 5.6 min on 16 vCPUs (Intel Xeon).", "r²SCAN DFPT permittivity and Born charges with their ground state (22 atoms, 80 k-points, further k-points of its own for the field's response): 1.8 min on 16 vCPUs (AMD EPYC).", "r²SCAN+rVV10 single point with band energies (22 atoms, 4×4×4 k-mesh, bands at 42 k-points): 74 s on 16 vCPUs (Intel Xeon).", "Together these used 2.3 vCPU-hours."]}}